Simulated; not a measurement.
{"formula": "GaRhS3", "space_group": "Pnma", "property": "refractive index and optical absorption", "method": {"name": "r²SCAN by independent particles, moved to HSE06's gap, without excitons, local fields, phonons or spin–orbit coupling", "program": "dft", "known_error": "In our tests on 54 crystals with direct gaps over 1.2 eV, it missed the refractive index measured below the gap by 3% on average, while Abbe numbers were about a quarter too high, and absorption near the edge was often only half the measured."}, "notes": ["If this gap lies between the filled and the empty d levels of Rh, excitations within that shell can absorb light far below it.", "The onsets share the error of HSE06's gap. In our tests on 13 compounds of Ru, Rh or Os without moments, to which it gave under 2.3 eV, HSE06's gap was always wider than the measured one, by 0.35 eV on average.", "The remaining notes are on the crystal's structure and ground state.", "The gap in r²SCAN is typically 20 to 30% too narrow, by our tests."], "structure": {"cell": {"a": 9.698, "b": 3.613, "c": 11.928}, "sites": [["Ga", "4c", 0.2435, 0.25, 0.204], ["Rh", "4c", 0.4058, 0.25, 0.8928], ["S", "4c", 0.2586, 0.25, 0.3941], ["S", "4c", 0.3997, 0.25, 0.6901], ["S", "4c", 0.4351, 0.25, 0.0913]], "relaxed_in": "r²SCAN", "starting_structure": "a guess, made by putting other elements into another crystal's structure, and relaxing or resizing it with learned potentials"}, "values": {"refractive_index_at_long_wavelengths": 2.72, "electronic_permittivity": 7.42, "refractive_index_at_589_nm": 2.99, "refractive_index_at_589_nm_by_polarisation": {"along a": 2.87, "along b": 3.15, "along c": 2.94}, "birefringence_at_long_wavelengths": 0.222, "birefringence_at_589_nm": 0.273, "abbe_number": null, "onset_of_direct_absorption_at_1_per_μm_eV": 2.86, "onset_above_band_gap_eV": 0.17, "onset_of_direct_absorption_at_10_per_μm_eV": 3.02, "direct_absorption_at_589_nm_per_μm": 0, "efficiency_of_an_ideal_solar_cell_0.5_μm_thick_by_direct_absorption_percent": 6.3}, "ground_state": {"method": "r²SCAN", "program": "dft", "energy_above_hull_meV_per_atom": 0, "magnetic_order": "none"}, "notes_on_the_results": {"notes": ["Every transition is moved up by 0.98 eV, which makes the least direct gap 2.73 eV, as in HSE06. The band gap in HSE06 is 2.68 eV, and without phonons nothing is absorbed between the two.", "The transition across r²SCAN's least direct gap, at Γ, is weak: its Kane energy 2|p|²/m is 0.14 eV, as a mean over polarisations (0.43 along a, 0.00 along b and 0.00 along c). That is summed over the 2 transitions within about 0.03 eV of the lowest. The first transition at that point whose mean Kane energy is 1 eV or more lies 0.33 eV higher.", "Some polarisation reaches 1 per μm at 2.81 eV, and at 2.96 eV all of them do, a spread of 0.14 eV. By axis, it is first reached at 2.81 eV along a, 2.86 eV along b and 2.96 eV along c.", "Up to 10 eV, the mean ε₂, smoothed, has peaks of 11 at 3.8 eV, 9.7 at 5.6 eV, 5.6 at 7.6 eV and 5.8 at 9.1 eV.", "The mean index rises by 0.2835 from 656 to 486 nm, for an Abbe number of 7.0, which doesn't count, since the crystal absorbs at or near those wavelengths.", "Sunlight (AM1.5G) offers 4.2 mA/cm² above the band gap of 2.68 eV, of which a film 500 nm thick on a mirror, with no reflection at its front, absorbs 2.9. With only the radiative loss of a perfect absorber with that gap, a film's efficiency would be 6.3%."]}, "run_times": {"this_property": ["HSE06 single point with band energies (20 atoms, 24 k-points, bands at 9 k-points): 71 s on 16 vCPUs (AMD EPYC).", "r²SCAN single point with independent-particle optics, 2 runs (20 atoms, 48 k-points): 30 s (1 k-point for the optics, 53 empty bands) and 9.6 min (100 empty bands) on 4 vCPUs (AMD EPYC).", "Together these used 59 vCPU-minutes."]}}